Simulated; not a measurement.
{"formula": "CsSiB3O7", "space_group": "Pna2_1", "property": "Bader charges", "method": {"name": "r²SCAN, with Bader's analysis of the density", "program": "our DFT code", "known_error": "In our tests on over 100 crystals, our DFT code's and VASP's mean charges of an element differed by 0.01 e in the median, and by about 0.3 e at most, in perchlorates, where our DFT code's match a calculation with all the electrons."}, "notes": ["A Bader charge is not an oxidation state: in a salt it's usually smaller, and in an alloy it also counts how the atoms share the space.", "Our own script averages the atoms' charges, and gives any maximum of the density on a bond between two like atoms of a non-metal or metalloid to those atoms.", "The remaining notes are on the crystal's structure and ground state.", "The gap in r²SCAN is typically 20 to 30% too narrow, by our tests."], "structure": {"cell": {"a": 9.286, "b": 10.051, "c": 6.953}, "sites": [["Cs", "4a", 0.0094, 0.181, 0], ["Si", "4a", 0.2347, 0.3874, 0.4859], ["B", "4a", 0.0423, 0.7084, 0.9571], ["B", "4a", 0.1608, 0.5527, 0.1867], ["B", "4a", 0.178, 0.5068, 0.8496], ["O", "4a", 0.0811, 0.6615, 0.151], ["O", "4a", 0.0953, 0.6127, 0.8083], ["O", "4a", 0.1073, 0.8385, 0.9222], ["O", "4a", 0.1133, 0.2777, 0.441], ["O", "4a", 0.2009, 0.5272, 0.3727], ["O", "4a", 0.2073, 0.47, 0.0395], ["O", "4a", 0.2407, 0.4266, 0.7144]], "relaxed_in": "r²SCAN", "starting_structure": "a measured one from the Crystallography Open Database"}, "values": {"mean_charges_e": {"Cs": 0.92, "Si": 3.34, "B": 2.44, "O": -1.65}, "mean_basin_volumes_Å3": {"Cs": 37.4, "Si": 2.7, "B": 1.4, "O": 16.6}}, "ground_state": {"method": "r²SCAN", "program": "our DFT code", "energy_above_hull_meV_per_atom": 0, "magnetic_order": "none"}, "run_times": {"this_property": ["Our DFT code, r²SCAN single point with Bader charges (48 atoms, 72 k-points): 46 s on 16 vCPUs (AMD EPYC)."]}}